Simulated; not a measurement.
{"material": "amorphous SiO₂/largely crystalline HfO₂ with an oxide layer of 75% Sr and 25% Al", "family": "dipole layers between amorphous silica and largely crystalline hafnia", "design": {"dopant": "Al", "codopant": "Sr", "share": 75}, "added_cations_1e14_per_cm2": {"Al": 1.81, "Sr": 5.44}, "method": "Learned potentials made this structure. NEP89 quenched the two films, and PET-MAD relaxed them, and then, with every mass set to 25 u, melted the middle of the stack at 5000 K, held it at 3200 K for 4.5 ps, cooled it to 1400 K in 9 ps and then to 100 K, and relaxed it. r²SCAN at 500 eV (PAW, Γ point, dipole correction) then relaxed it for up to 12 steps, towards 0.12 eV/Å. Atoms tagged 0 stayed where the potentials put them, and those tagged 2 moved as one body. The undoped stacks' and crystalline oxides' values were calculated beforehand in the DFT code, with the same PAW files. A threshold shift is the vacuum step of a blank, which is the same stack with a layer of HfO₂, less this stack's.", "check_against_measurements": "This method missed its check: for six elements, differences between mean shifts were 0.32 V off, where 0.25 was allowed and predicting no change gives 0.44. That supports a large change's direction, and not its size. The other quantities are unchecked. Measured with Al alone, in other stacks: +40 mV for each 10¹⁴/cm² (Suarez-Segovia et al., IEEE Electron Device Letters), and +0.12 V for 0.56 nm of its oxide (Zheng et al., IEEE Transactions on Electron Devices, 2022). Measured with Sr alone, in other stacks: the most negative of five caps of unknown dose (Kirsch et al., Applied Physics Letters, 2008), whose shifts were 0.25 to 0.6 V in size (Sivasubramani et al., VLSI Symposium 2007).", "limits": "There is no silicon channel, gate metal or fixed charge, and the layer was put at the interface by hand. The potentials have no explicit long-range electrostatics. PET-MAD's energies favour large dipoles more than r²SCAN's do, so it probably exaggerates differences between layers. The slab's free faces can set its gap. The melt's height is fixed by an assumed volume for each oxide, which the added thickness mostly repeats.", "note": "This is one small glass. Its step scatters from glass to glass by 0.6 to 1.2 V, depending on the layer, so only the mean of many is a prediction. A state's shares are as the DFT code divides it among the atoms, and another division would give other shares.", "zero_of_the_shifts": "The blank only adds HfO₂ to HfO₂, which should shift nothing, yet its vacuum step lies 0.26 ± 0.05 V from that of the stack with no layer, for an unknown cause. So the zero of these shifts is unsure by about that much, and those from the blank were mostly more negative than the measured ones.", "threshold_shift_of_all_cells_V": {"mean": -0.864, "standard_error": 0.083, "cells": 128, "mean_from_the_stack_with_no_layer": -0.599}, "r2SCAN": {"vacuum_step_hafnia_less_silica_eV": -1.127, "slab_gap_eV": 3.98, "highest_filled_state_shares": {"O": 0.94, "Si": 0.01, "Hf": 0.0, "Sr": 0.02, "Al": 0.03}, "lowest_empty_state_shares": {"O": 0.39, "Si": 0.0, "Hf": 0.61, "Sr": 0.0, "Al": 0.0}, "threshold_shift_V": 0.1, "largest_force_left_eV_per_angstrom": 0.571, "dopants": {"Al": {"effective_coordination_number": 4.05, "oxygen_bond_angstrom": 1.777, "share_of_its_oxygens_on_Si": 0.5, "share_of_its_oxygens_on_Hf": 0.5}, "Sr": {"effective_coordination_number": 4.71, "oxygen_bond_angstrom": 2.514, "share_of_its_oxygens_on_Si": 0.65, "share_of_its_oxygens_on_Hf": 0.39}}, "Si_O_Si_bridges": 42, "oxygens_on_one_Si": 12, "O_O_bonds": 0}, "structure_from_the_learned_potentials": {"cell_angstrom": [10.5, 10.5, 28.0], "elements": "O Si O Si O O O O O O Si O Si O O O O Si O Si O O O Si O O Si O O O O Si Si Si O O Si O Si O O O O O O O Si Si Si O Si O Si Si O Si O O O O Si O Si Si O O O O O O Si O O Hf O O O O O O O Hf O O Hf O O Hf Hf Hf Hf O O O O O Hf O O O O O Hf O Hf Hf Hf O Hf O Hf Hf O O O Hf O Hf Hf O O O O Hf O O O O O O Hf O O Hf O O Hf O O Hf Hf O O O O Sr Al Sr O Sr O Sr O O Al O O O Sr Sr O", "tags": "10001100010110110101101110011001111100011100111000100111100001000000010011211212221112221112221121211221212112211211211221221222211222112112221111111111111111111", "positions_angstrom": [[1.449, 3.918, 9.228], [8.499, 0.38, 6.234], [6.005, 5.307, 7.827], [9.253, 5.872, 6.769], [6.754, 4.688, 13.611], [6.629, 3.722, 9.95], [2.183, 1.842, 8.015], [8.112, 10.235, 7.678], [0.698, 2.908, 6.095], [6.206, 8.973, 9.152], [9.8, 2.844, 6.942], [9.602, 5.494, 10.334], [0.975, 2.351, 9.057], [5.594, 0.103, 7.208], [0.611, 6.637, 12.134], [5.306, 2.334, 13.03], [1.512, 9.627, 7.684], [6.316, 8.135, 10.578], [10.091, 1.973, 8.278], [9.002, 6.889, 9.689], [4.116, 3.967, 9.126], [7.318, 10.379, 5.222], [8.627, 2.64, 13.582], [2.842, 4.253, 10.049], [6.332, 9.02, 11.913], [7.854, 5.862, 5.937], [1.434, 7.113, 5.92], [3.595, 10.325, 11.331], [2.769, 8.461, 9.645], [1.994, 0.681, 5.655], [9.397, 4.352, 7.308], [2.745, 9.003, 11.194], [1.502, 2.528, 11.855], [0.058, 8.161, 11.856], [8.662, 8.599, 15.606], [4.276, 5.467, 12.918], [5.011, 2.874, 6.02], [5.503, 6.865, 5.719], [4.252, 7.87, 5.727], [5.137, 6.974, 10.684], [3.278, 7.815, 12.234], [0.942, 1.672, 10.512], [9.069, 6.907, 8.033], [4.816, 9.271, 5.011], [7.547, 7.102, 10.278], [2.869, 5.708, 10.687], [10.271, 5.279, 11.806], [2.5, 8.381, 8.076], [2.096, 2.129, 6.411], [8.59, 2.023, 6.212], [3.982, 6.439, 11.653], [5.71, 4.23, 5.438], [5.738, 3.947, 8.703], [10.071, 8.461, 14.795], [0.622, 3.924, 11.896], [8.24, 4.155, 13.861], [9.854, 8.107, 10.39], [1.685, 7.072, 7.54], [0.053, 6.23, 5.802], [9.991, 10.393, 5.928], [1.025, 9.971, 6.154], [9.191, 5.203, 13.014], [6.66, 10.376, 8.39], [6.28, 5.552, 6.226], [3.852, 8.416, 7.194], [5.303, 1.534, 5.138], [3.381, 3.003, 5.985], [5.571, 2.79, 7.564], [1.128, 8.597, 5.325], [2.94, 3.066, 11.194], [5.718, 0.02, 5.585], [2.946, 6.941, 5.234], [4.765, 2.567, 18.927], [8.286, 9.255, 17.638], [6.486, 9.169, 21.169], [1.076, 4.385, 15.573], [10.24, 8.293, 17.922], [6.484, 3.922, 21.17], [1.528, 1.746, 13.191], [8.237, 3.596, 22.981], [8.236, 8.847, 22.982], [4.734, 5.036, 21.464], [2.424, 7.959, 17.601], [1.245, 0.008, 19.22], [9.977, 1.497, 18.846], [9.985, 9.17, 21.166], [1.243, 1.154, 22.929], [8.235, 10.285, 21.456], [1.361, 4.014, 17.596], [3.062, 1.406, 18.802], [8.174, 4.0, 17.594], [9.988, 1.195, 20.974], [4.737, 1.154, 22.928], [2.983, 3.923, 21.171], [6.51, 5.373, 17.27], [6.633, 8.025, 17.26], [4.737, 10.284, 21.456], [4.74, 0.058, 19.29], [1.234, 3.594, 22.989], [9.73, 8.617, 13.184], [4.642, 8.53, 15.491], [6.486, 6.446, 20.979], [2.985, 7.7, 22.56], [8.216, 5.261, 19.288], [2.985, 2.447, 22.556], [4.775, 3.986, 17.312], [9.986, 2.449, 22.557], [3.06, 5.343, 17.322], [1.244, 9.55, 17.34], [1.231, 8.847, 22.983], [1.235, 5.034, 21.463], [9.838, 6.659, 18.949], [6.495, 0.011, 17.292], [2.988, 1.2, 20.968], [8.255, 0.039, 19.297], [3.117, 6.585, 18.874], [4.731, 3.594, 22.984], [6.452, 6.676, 18.826], [4.824, 9.245, 17.335], [9.989, 3.919, 21.17], [8.228, 1.157, 22.926], [1.23, 5.524, 19.25], [1.242, 6.406, 22.932], [1.234, 10.286, 21.455], [8.16, 7.809, 19.157], [2.99, 6.45, 20.976], [2.984, 9.174, 21.174], [9.985, 6.446, 20.979], [8.237, 6.406, 22.934], [8.212, 2.57, 19.068], [6.456, 1.407, 18.793], [6.484, 1.196, 20.97], [4.737, 8.843, 22.982], [6.486, 7.698, 22.561], [9.899, 0.272, 17.241], [4.61, 4.318, 15.335], [9.986, 7.702, 22.558], [4.771, 5.29, 19.267], [4.732, 7.835, 18.859], [6.484, 2.448, 22.554], [8.237, 5.036, 21.461], [4.736, 6.403, 22.938], [9.889, 5.511, 17.338], [6.557, 2.825, 17.171], [2.949, 2.811, 17.235], [6.64, 6.991, 15.073], [5.133, 3.956, 13.668], [10.489, 1.72, 14.957], [1.232, 9.238, 11.695], [4.816, 10.382, 13.369], [8.621, 4.624, 15.409], [4.18, 1.311, 9.602], [6.536, 0.977, 9.523], [3.086, 0.054, 17.222], [10.198, 5.435, 15.592], [10.0, 2.947, 17.289], [1.262, 2.569, 19.094], [0.705, 9.517, 15.319], [7.268, 2.144, 11.497], [2.85, 6.312, 15.0], [0.221, 6.972, 15.01]]}, "structure_after_r2SCAN": {"cell_angstrom": [10.5, 10.5, 28.0], "elements": "O Si O Si O O O O O O Si O Si O O O O Si O Si O O O Si O O Si O O O O Si Si Si O O Si O Si O O O O O O O Si Si Si O Si O Si Si O Si O O O O Si O Si Si O O O O O O Si O O Hf O O O O O O O Hf O O Hf O O Hf Hf Hf Hf O O O O O Hf O O O O O Hf O Hf Hf Hf O Hf O Hf Hf O O O Hf O Hf Hf O O O O Hf O O O O O O Hf O O Hf O O Hf O O Hf Hf O O O O Sr Al Sr O Sr O Sr O O Al O O O Sr Sr O", "tags": "10001100010110110101101110011001111100011100111000100111100001000000010011211212221112221112221121211221212112211211211221221222211222112112221111111111111111111", "positions_angstrom": [[1.396, 3.964, 9.111], [8.499, 0.38, 6.234], [6.005, 5.307, 7.827], [9.253, 5.872, 6.769], [6.727, 4.791, 13.12], [6.506, 3.598, 10.007], [2.183, 1.842, 8.015], [8.112, 10.235, 7.678], [0.698, 2.908, 6.095], [6.274, 8.925, 9.07], [9.8, 2.844, 6.942], [9.672, 5.542, 10.316], [0.971, 2.381, 9.032], [5.594, 0.103, 7.208], [0.682, 6.791, 12.06], [5.11, 2.472, 12.959], [1.512, 9.627, 7.684], [6.322, 8.067, 10.461], [10.091, 1.973, 8.278], [9.037, 6.907, 9.655], [4.077, 4.064, 8.975], [7.318, 10.379, 5.222], [8.631, 2.818, 13.308], [2.8, 4.364, 9.867], [6.308, 8.888, 11.82], [7.854, 5.862, 5.937], [1.434, 7.113, 5.92], [3.615, 10.484, 11.402], [2.876, 8.608, 9.61], [1.994, 0.681, 5.655], [9.397, 4.352, 7.308], [2.829, 9.138, 11.161], [1.58, 2.692, 11.79], [0.1, 8.29, 11.683], [8.587, 9.077, 15.202], [4.165, 5.498, 12.59], [5.011, 2.874, 6.02], [5.503, 6.865, 5.719], [4.252, 7.87, 5.727], [5.112, 6.955, 10.433], [3.324, 7.872, 12.095], [0.956, 1.786, 10.526], [9.069, 6.907, 8.033], [4.816, 9.271, 5.011], [7.59, 7.054, 10.28], [2.752, 5.861, 10.411], [10.361, 5.414, 11.774], [2.5, 8.381, 8.076], [2.096, 2.129, 6.411], [8.59, 2.023, 6.212], [3.91, 6.515, 11.38], [5.71, 4.23, 5.438], [5.738, 3.947, 8.703], [10.015, 8.777, 14.491], [0.711, 4.07, 11.916], [8.157, 4.312, 13.594], [9.902, 8.169, 10.231], [1.685, 7.072, 7.54], [0.053, 6.23, 5.802], [9.991, 10.393, 5.928], [1.025, 9.971, 6.154], [9.314, 5.396, 13.034], [6.66, 10.376, 8.39], [6.28, 5.552, 6.226], [3.852, 8.416, 7.194], [5.303, 1.534, 5.138], [3.381, 3.003, 5.985], [5.571, 2.79, 7.564], [1.128, 8.597, 5.325], [2.962, 3.229, 11.059], [5.718, 0.02, 5.585], [2.946, 6.941, 5.234], [4.664, 2.864, 18.552], [8.175, 9.559, 17.242], [6.401, 9.481, 20.754], [0.921, 4.652, 15.155], [10.201, 8.577, 17.507], [6.398, 4.234, 20.756], [1.718, 1.915, 13.138], [8.151, 3.908, 22.567], [8.151, 9.159, 22.567], [4.649, 5.348, 21.049], [2.475, 8.368, 17.245], [1.176, 0.326, 18.813], [9.887, 1.799, 18.46], [9.9, 9.482, 20.751], [1.157, 1.466, 22.514], [8.149, 10.597, 21.041], [1.229, 4.347, 17.212], [2.946, 1.743, 18.392], [8.05, 4.286, 17.238], [9.903, 1.507, 20.56], [4.651, 1.466, 22.514], [2.897, 4.235, 20.756], [6.4, 5.583, 16.98], [6.513, 8.325, 16.812], [4.651, 10.596, 21.042], [4.626, 0.352, 18.855], [1.148, 3.906, 22.574], [9.64, 8.819, 12.874], [4.533, 9.15, 15.094], [6.4, 6.758, 20.564], [2.899, 8.012, 22.146], [8.156, 5.575, 18.901], [2.899, 2.759, 22.141], [4.696, 4.29, 16.986], [9.9, 2.761, 22.142], [2.947, 5.673, 16.899], [1.182, 9.859, 16.957], [1.146, 9.159, 22.568], [1.15, 5.346, 21.049], [9.757, 6.941, 18.516], [6.428, 0.306, 16.919], [2.902, 1.512, 20.554], [8.18, 0.339, 18.892], [3.048, 6.89, 18.473], [4.646, 3.906, 22.57], [6.379, 6.983, 18.402], [4.721, 9.549, 17.013], [9.903, 4.231, 20.755], [8.143, 1.469, 22.511], [1.144, 5.846, 18.834], [1.156, 6.718, 22.518], [1.149, 10.598, 21.041], [8.086, 8.109, 18.711], [2.904, 6.762, 20.562], [2.898, 9.486, 20.759], [9.9, 6.758, 20.564], [8.152, 6.718, 22.52], [8.115, 2.86, 18.7], [6.374, 1.703, 18.392], [6.398, 1.508, 20.555], [4.651, 9.156, 22.567], [6.401, 8.01, 22.146], [9.832, 0.575, 16.85], [4.531, 4.545, 15.01], [9.9, 8.014, 22.143], [4.643, 5.585, 18.872], [4.676, 8.114, 18.511], [6.398, 2.761, 22.139], [8.152, 5.348, 21.047], [4.65, 6.715, 22.524], [9.798, 5.78, 16.913], [6.453, 3.072, 16.788], [2.831, 3.145, 16.846], [6.5, 8.047, 14.152], [5.093, 4.159, 13.393], [10.418, 2.006, 14.76], [1.285, 9.349, 11.58], [3.747, 11.205, 13.808], [8.446, 4.733, 15.151], [4.189, 1.386, 9.598], [6.49, 0.935, 9.538], [2.975, 0.453, 16.756], [10.002, 5.677, 15.122], [9.918, 3.227, 16.935], [1.171, 2.909, 18.716], [0.677, 9.835, 14.919], [7.022, 1.953, 11.615], [2.705, 6.365, 14.548], [0.084, 7.289, 14.787]]}, "run_times": ["melt and quench of 2 cells with the learned potential PET-MAD, 64 runs (161 atoms): 2,512 to 5,317 s each on 4 vCPUs (AMD EPYC, Intel Xeon).", "r²SCAN relaxation, 128 runs (161 atoms): 124 to 1,238 s each on 16 vCPUs (AMD EPYC, Intel Xeon).", "HSE06 single point, 4 runs (161 atoms): 548 to 778 s each on 16 vCPUs (AMD EPYC, Intel Xeon)."]}